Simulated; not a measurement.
{"material": "amorphous As₄₄In₁₈S₃₈", "nominal_atomic_percent": {"As": 44.0, "In": 18.0, "S": 38.0}, "how_its_cells_were_made": "A learned potential (a NEP) cooled 6 melts of about 100 atoms (starting temperature 1200 K) at 0.7 K/ps, under 0.3 GPa, and another, PET-MAD, annealed them. VASP, in r²SCAN+rVV10 without spin, then relaxed each glass's atoms and volume at 0 K. The melts were cooled under a load, which was chosen to bring six trial glasses near their measured densities. So fast a quench leaves more disorder than a real glass has, and the composition may really crystallise or unmix.", "cell": "Number 2 of 6. One cell's values scatter about the glass's.", "atoms_in_the_cell": {"As": 44, "In": 18, "S": 38}, "structure": {"method": "A learned potential's quench, last relaxed in r²SCAN+rVV10 by our DFT code.", "cubic_cell_side_angstrom": 13.576, "positions_angstrom": {"As": [[13.13, 7.08, 6.72], [5.57, 1.38, 8.49], [9.82, 1.03, 4.79], [0.2, 4.06, 8.43], [4.76, 12.04, 5.79], [1.49, 4.37, 10.52], [8.15, 12.58, 8.4], [3.28, 2.61, 10.38], [13.1, 1.13, 9.86], [13.05, 3.61, 1.8], [10.96, 9.5, 2.6], [3.04, 6.55, 8.41], [7.25, 0.61, 10.06], [4.24, 7.67, 6.46], [0.04, 12.26, 9.86], [13.38, 1.37, 5.91], [13.5, 4.18, 4.15], [9.79, 3.1, 3.4], [8.41, 9.72, 10.14], [9.95, 9.28, 8.32], [11.19, 2.07, 1.68], [1.3, 1.91, 1.94], [13.54, 9.7, 2.74], [10.54, 1.22, 9.97], [13.54, 2.8, 11.73], [5.63, 12.9, 11.41], [12.08, 8.86, 9.42], [2.24, 8.8, 9.15], [1.06, 1.79, 7.99], [11.89, 6.48, 8.79], [11.43, 0.02, 3.15], [6.99, 11.25, 12.68], [6.71, 10.56, 8.45], [7.14, 1.88, 6.58], [11.18, 2.32, 6.44], [11.19, 4.41, 5.01], [3.61, 3.03, 12.77], [9.63, 6.9, 7.75], [4.09, 10.06, 4.39], [11.03, 9.54, 5.17], [0.23, 9.27, 7.7], [1.45, 5.5, 6.89], [1.71, 1.56, 13.04], [5.39, 3.67, 9.52]], "In": [[9.77, 7.27, 13.37], [13.17, 6.5, 0.96], [6.22, 7.35, 2.3], [1.2, 12.14, 4.79], [4.95, 1.24, 3.4], [3.02, 7.97, 12.95], [7.65, 9.32, 6.22], [5.32, 1.08, 13.35], [8.15, 11.41, 3.15], [8.88, 4.21, 11.44], [12.7, 9.23, 12.08], [6.46, 6.73, 12.4], [7.52, 4.11, 1.66], [2.8, 5.78, 2.4], [2.12, 12.48, 12.37], [4.02, 11.17, 1.95], [6.49, 5.11, 5.57], [9.46, 12.27, 12.73]], "S": [[3.63, 0.07, 1.59], [10.46, 9.89, 12.91], [4.16, 6.01, 4.9], [6.35, 7.15, 7.16], [8.54, 6.64, 11.01], [11.98, 6.64, 12.33], [10.5, 0.96, 12.2], [6.47, 11.81, 1.23], [0.48, 8.92, 0.71], [7.57, 8.34, 0.46], [1.22, 8.02, 11.01], [3.82, 8.06, 1.92], [6.42, 12.97, 4.53], [0.57, 11.83, 2.37], [4.68, 7.69, 11.16], [6.53, 3.41, 11.46], [3.5, 10.62, 13.14], [8.06, 3.88, 7.1], [9.52, 4.59, 0.26], [9.61, 11.72, 9.99], [6.85, 1.74, 1.71], [10.61, 3.45, 9.89], [5.37, 2.77, 5.42], [3.18, 0.04, 5.26], [2.05, 9.94, 5.37], [9.68, 7.67, 5.53], [1.88, 5.74, 0.06], [9.66, 12.96, 1.84], [13.24, 11.86, 12.08], [3.04, 3.2, 2.63], [6.91, 9.36, 3.86], [2.25, 12.4, 9.86], [9.54, 11.23, 5.33], [5.55, 5.3, 0.71], [7.73, 5.79, 3.54], [0.52, 6.29, 3.5], [12.93, 12.77, 6.3], [10.91, 7.29, 2.2]]}}, "density": {"method": "The volume that VASP's r²SCAN+rVV10 gave after the learned potential's quench.", "known_error": "It was about 4% under the measured density in 32 chalcogenide glasses and films.", "g_per_cm3": 4.37}, "thermal_conductivity": {"method": "Calculated by the harmonic theory of Allen and Feldman, in r²SCAN+rVV10 without spin, by our plane-wave PAW DFT code. That relaxed the cell's atoms again at its volume, to 0.003 eV/Å, and found its force constants by perturbation theory, at 300 eV and Γ. They were interpolated to 4×4×4 wavevectors, with the long-ranged forces of the Born charges. A mode's diffusivity sums its couplings to the others by the heat flux, and we gave that sum's delta function a Gaussian's standard deviation of 0.57 meV, which is four spacings of the lower half of the modes. The modes have Bose–Einstein statistics, and the structure is frozen at every temperature. Anharmonicity, the long free paths of sound waves, any electrons' heat and a film's interfaces are left out.", "known_error": "It usually reads low, and it failed its check on changes. For about 35 chalcogenide glasses and films at room temperature, it gave a median of about 0.75 of the measured value, and 0.6 to 1.15 for eight in ten. Most bulk selenides read about 0.7, as did Ge₂Sb₂Te₅, the best-measured film, while one laboratory's films and two Te-rich glasses mostly read high. It followed the changes among bulk Ge–Ga–Se glasses, but among like tellurides it did worse than assuming none. Other temperatures are unchecked, and many such glasses soften or crystallise below 600 K.", "at_300_k_w_per_m_k": 0.205, "along_x_y_and_z_at_300_k_w_per_m_k": [0.212, 0.211, 0.191], "by_temperature_w_per_m_k": {"100 K": 0.172, "150 K": 0.189, "200 K": 0.198, "250 K": 0.202, "300 K": 0.205, "400 K": 0.207, "500 K": 0.209, "600 K": 0.209}}, "dielectric_response": {"method": "Perturbation theory in r²SCAN+rVV10 by our DFT code, on one shifted k-point, with the ions' part from the harmonic modes at Γ. One soft mode can dominate that part in a cell.", "known_error": "These weren't checked against measurements, and defect levels in a quenched cell's gap can inflate them. In 99 chalcogenide cells the electronic constant was a median 6% above that of a method in VASP, and the static one 9%.", "electronic_dielectric_constant": 9.21, "static_dielectric_constant": 15.6, "mean_born_charges_e": {"As": 0.43, "In": 3.39, "S": -2.1}}, "run_times": ["r²SCAN+rVV10 relaxation, perturbation theory with a field and Allen–Feldman sums in our DFT code (100 atoms): 678 s on 16 vCPUs (AMD EPYC)."]}